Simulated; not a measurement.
{"fragment": "Cu(CH3C(O)CHC(CH2)O)(P(CH3)3)", "formula": "CuPC8H15O2", "face": "η₂-CuAl(001)", "about": "Part of a network of reactions for the thermal atomic layer deposition of CuAl on itself. The slab was cut from the crystal at rev-vdW-DF2's lattice (a = 12.064, b = 4.085, c = 6.914 Å), and is 11.3 Å thick, with its lowest 70% of atoms held and Al and Cu outermost. That cell is monoclinic, with β = 124.9°. In rev-vdW-DF2 it had the lowest surface energy of 43 endings of 6 low-index faces that aren't polar, each in its smallest cell, at chemical potentials midway between those of the film's equilibria with its two neighbouring solids. In rev-vdW-DF2's tests of this slab with Cl, CO and an adatom, a finer k-mesh than the energies' moved an energy of adsorption by up to 0.02 eV (1.6%), a wider cell (where the site was the same) by 0.01 eV (1.1%), and more held layers by 0.05 eV (3.6%), where the percentages are of those energies' mean size. The film is taken to be this form of the crystal, though it may grow in another, or be amorphous.", "method": "Plane-wave PAW DFT. rev-vdW-DF2 made the structures and vibrations, from starts that learned potentials proposed, and r²SCAN+rVV10, optB88-vdW and RPBE are single points on those structures. optB88-vdW is close kin to rev-vdW-DF2, so their agreement shows little, and RPBE has no dispersion, so it binds large fragments too weakly. A star marks what is adsorbed. Each fragment is alone in its cell on a clean face, where a film that grows is crowded and rough. Energies are electronic, with no zero-point energy unless they say so. The slab is Al72Cu66, with its lowest 96 atoms held, in a cell of 1.48 nm² by 30 Å, with a dipole correction. Its k-mesh is 2×2 shifted for structures and 3×3 shifted for energies, which are extrapolated from a Gaussian smearing of 0.2 eV. Each energy had a search for lower electronic states. rev-vdW-DF2's also tested for a magnet, and the other methods have spin only where it found one. Free molecules and solids were relaxed in rev-vdW-DF2 too, in cells and meshes of their own, and each method has one cutoff for them and the slab. Atoms count as bonded within 1.22 times the sum of their covalent radii plus 0.1 Å, and hollows of different stacking aren't told apart. Wavenumbers are with the slab held still, so by the reduced mass the stretch of a bond to one of its atoms is too low, by up to about half where that atom is much the lighter.", "search": "The learned potential PET-MAD relaxed 112 starts, which were made by docking it at random sites. It then tried 96 changes to the lowest. Another learned potential relaxed 144 more starts. DFT relaxed 5 of the proposed structures.", "known_errors": ["Against 9 binding energies of H, O and small molecules on Ru, Rh and Ir, derived from measurements, the mean absolute error was 0.33 eV (29% of the mean size) in rev-vdW-DF2, 0.49 (43%) in r²SCAN+rVV10, 0.33 (29%) in optB88-vdW and 0.29 (25%) in RPBE. In rev-vdW-DF2, all of them were too strong. RPBE's error is mostly that of NH₃ and two alkanes, which it binds too weakly or not at all. In rev-vdW-DF2, 7 differences between them of over 0.2 eV (0.61 on average) were 25% off, and 100% had the right sign. So rev-vdW-DF2 missed our pass mark (0.2 eV and 25%, with differences under 50% off and 85% right in sign). Trends between faces are barely tested. No measured case had a halogen, a precursor or a large ligand, or was on Mo or a compound.", "In all 26 whole reactions that were checked against tabulated enthalpies (of metal halides, carbonyls and RuO₄), all four methods put the way from the gaseous precursor to the film too far uphill, by a mean 1.6 to 1.9 eV a molecule (47% to 57% of the mean size). Their spread doesn't show this error, and how it's shared among the steps is unknown.", "A random 75 early fragments were searched again, about three times as hard and from another seed. In rev-vdW-DF2 that found a state over 0.1 eV lower (3% of a mean formation energy) in 6 of them, by at most 0.8 eV. The larger ones among them had had about 50 to 65 starts on PET-MAD, where later ones have 112."], "first_starts_that_became_something_else_on_PET-MAD": {"Cu(P(CH3)3)* + CH3C(O)CHC(CH2)O*": 27, "Cu(CH3C(O)CHC(CH2)O)* + P(CH3)3*": 4, "CuO(CH3C(O)CHCCH2)(P(CH3)3)*": 1}, "formation_energy_eV": {"reaction": "Cu(solid) + 8 CH4(g) + 2 H2O(g) + PH3(g) → Cu(CH3C(O)CHC(CH2)O)(P(CH3)3)* + 12 H2(g)", "rev-vdW-DF2": 3.25, "r²SCAN+rVV10": 3.83, "optB88-vdW": 2.81, "RPBE": 6.42, "range": "3.61 eV, 89% of their mean size (1.02 eV without RPBE)", "signs": "agree"}, "in_rev-vdW-DF2": {"bonded": "Cu to 3 Al and 2 Cu; C to 1 Al; O to 1 Al (×2)", "bonds_to_the_slab_Å": {"Cu1–Al(s)": [2.44, 2.55, 2.76], "Cu1–Cu(s)": [2.48, 2.62], "C2–Al(s)": [2.15], "O6–Al(s)": [1.82], "O14–Al(s)": [1.85]}, "own_bonds_Å": {"C2–C5": 1.43, "C5–O6": 1.31, "C5–C7": 1.44, "C7–C9": 1.37, "C9–C10": 1.5, "C9–O14": 1.33, "Cu1–P19": 2.22, "C15–P19": 1.83, "P19–C20": 1.83, "P19–C24": 1.84}, "bader_charge_e": -1.84, "bader_charges_e": {"Cu1": -0.27, "C2": -0.49, "C5": 0.7, "O6": -1.35, "C7": -0.04, "C9": 0.64, "C10": 0.01, "O14": -1.34, "C15": -0.55, "P19": 1.56, "C20": -0.53, "C24": -0.52}, "work_function_eV": {"clean": 4.1, "with_it": 3.15}, "d_band_centre_of_the_bonded_atoms_when_clean_eV": -3.66, "largest_move_of_a_slab_atom_Å": 0.38, "poses_and_their_eV_above_it_on_the_structures_mesh": [["Cu to 3 Al and 2 Cu; C to 1 Al; O to 1 Al (×2)", 0.0], ["Cu to 3 Al and 2 Cu; C to 1 Al; O to 1 Al (×2)", 0.07], ["Cu to 3 Al and 2 Cu; C to 1 Al; O to 1 Al (×2)", 0.21], ["Cu to 3 Al and 2 Cu; C to 1 Al; O to 1 Al (×2)", 0.23]], "structure_Å": "Cu1 0.00 0.00 1.20; C2 2.15 -6.06 2.14; H3 3.21 -6.30 2.01; H4 1.59 -6.75 2.78; C5 1.88 -4.67 2.35; O6 2.65 -3.75 1.84; C7 0.68 -4.28 3.05; H8 0.25 -5.01 3.74; C9 0.01 -3.10 2.87; C10 -1.19 -2.75 3.70; H11 -0.99 -1.86 4.32; H12 -2.04 -2.49 3.03; H13 -1.48 -3.57 4.37; O14 0.32 -2.23 1.92; C15 0.85 2.71 3.24; H16 1.83 2.76 2.75; H17 0.93 3.05 4.29; H18 0.16 3.37 2.70; P19 0.21 1.00 3.17; C20 1.36 0.12 4.30; H21 2.37 0.18 3.86; H22 1.10 -0.94 4.38; H23 1.37 0.58 5.30; C24 -1.35 1.16 4.13; H25 -1.16 1.57 5.14; H26 -2.02 1.83 3.58; H27 -1.85 0.19 4.22; Cu(s) 0.02 -0.39 -1.25; Al(s) 0.05 -2.54 0.12; Al(s) -1.46 1.39 -0.18; Cu(s) -2.08 -1.02 -0.01; Al(s) 2.26 0.39 0.09; Al(s) 1.36 -6.35 0.16; Al(s) 3.47 -3.51 0.24"}, "notes_on_the_results": {"doubts": ["It is 0.21 eV higher in rev-vdW-DF2 in the lowest pose found with no bond past the usual limit."]}, "run_times": ["a search for a fragment's poses with the learned potential PET-MAD (165 atoms): 1,693 s on 16 vCPUs (AMD EPYC).", "relaxations with a learned potential, and not DFT (165 atoms): 46 s on one shared H100.", "rev-vdW-DF2 relaxation of a slab, 6 runs (138 to 165 atoms): 83 to 1,226 s each on 16 vCPUs (AMD EPYC, Intel Xeon).", "rev-vdW-DF2 single point on a slab, with a search for lower electronic states, 3 runs (138 to 165 atoms): 58 to 892 s each on 16 vCPUs (AMD EPYC, Intel Xeon).", "r²SCAN+rVV10 single point on a slab, with a search for lower electronic states, 2 runs (138 to 165 atoms): 311 to 395 s each on 16 vCPUs (AMD EPYC).", "optB88-vdW single point on a slab, with a search for lower electronic states, 2 runs (138 to 165 atoms): 238 to 342 s each on 16 vCPUs (Intel Xeon).", "RPBE single point on a slab, with a search for lower electronic states, 2 runs (138 to 165 atoms): 121 to 166 s each on 16 vCPUs (AMD EPYC, Intel Xeon).", "rev-vdW-DF2 force constants of an adsorbate by finite differences in the DFT code, 5 runs (165 atoms): 1,017 to 2,058 s each on 16 vCPUs (AMD EPYC, Intel Xeon)."]}